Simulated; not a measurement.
{"formula": "Ba3Nb5O15", "space_group": "P4/mbm", "property": "Raman spectrum", "method": {"name": "harmonic modes at Γ, from force constants by perturbation theory in r²SCAN", "program": "The DFT code, with our own scripts for the modes and their symmetries", "known_error": "In our tests on 8 metals, half of 23 measured Raman lines were met within 2.1%, but three were 13 to 15% off; none of those crystals had an imaginary mode at Γ."}, "notes": ["Only a few kinds of bond are examined in naming a mode's motion, so it may also stretch others.", "The lines' areas aren't calculated.", "The k-points can move a metal's low modes far: in our tests a denser mesh raised one by half in one metal, and made a large imaginary one real in another."], "caution": "Some of these results are doubtful; see the notes after them.", "values": {"lines_allowed_by_symmetry": 40, "strongest_line_cm-1": null, "strongest_line_percent_of_area": null, "strongest_line_efficiency_1e-9_per_cm_per_sr": null, "total_efficiency_1e-9_per_cm_per_sr": null, "lines": [{"frequency_cm-1": 16, "symmetry": "B1g", "kinetic_energy_and_motion": "Ba 96%"}, {"frequency_cm-1": 72, "symmetry": "Eg", "kinetic_energy_and_motion": "Ba 74%, Nb 24%"}, {"frequency_cm-1": 75, "symmetry": "A1g", "kinetic_energy_and_motion": "Ba 89%"}, {"frequency_cm-1": 87, "symmetry": "B2g", "kinetic_energy_and_motion": "Ba 96%"}, {"frequency_cm-1": 87, "symmetry": "Eg", "kinetic_energy_and_motion": "Nb 97%"}, {"frequency_cm-1": 97, "symmetry": "Eg", "kinetic_energy_and_motion": "Nb 72%, Ba 24%"}, {"frequency_cm-1": 114, "symmetry": "B1g", "kinetic_energy_and_motion": "Nb 84%, O 16%"}, {"frequency_cm-1": 134, "symmetry": "A1g", "kinetic_energy_and_motion": "O 49%, Nb 43%"}, {"frequency_cm-1": 173, "symmetry": "B1g", "kinetic_energy_and_motion": "O 60%, Nb 38%"}, {"frequency_cm-1": 185, "symmetry": "B2g", "kinetic_energy_and_motion": "O 55%, Nb 42%"}, {"frequency_cm-1": 197, "symmetry": "B2g", "kinetic_energy_and_motion": "Nb 57%, O 43%"}, {"frequency_cm-1": 205, "symmetry": "B1g", "kinetic_energy_and_motion": "O 85%"}, {"frequency_cm-1": 221, "symmetry": "B2g", "kinetic_energy_and_motion": "O 80%, Nb 20%"}, {"frequency_cm-1": 228, "symmetry": "Eg", "kinetic_energy_and_motion": "O 95%; stretches Nb–O"}, {"frequency_cm-1": 242, "symmetry": "A1g", "kinetic_energy_and_motion": "Nb 51%, O 48%"}, {"frequency_cm-1": 246, "symmetry": "Eg", "kinetic_energy_and_motion": "O 98%"}, {"frequency_cm-1": 271, "symmetry": "B1g", "kinetic_energy_and_motion": "O 89%"}, {"frequency_cm-1": 283, "symmetry": "A1g", "kinetic_energy_and_motion": "O 55%, Nb 43%; stretches Nb–O"}, {"frequency_cm-1": 300, "symmetry": "Eg", "kinetic_energy_and_motion": "O 99%"}, {"frequency_cm-1": 300, "symmetry": "B1g", "kinetic_energy_and_motion": "O 98%"}, {"frequency_cm-1": 302, "symmetry": "A1g", "kinetic_energy_and_motion": "O 91%"}, {"frequency_cm-1": 310, "symmetry": "B2g", "kinetic_energy_and_motion": "O 89%"}, {"frequency_cm-1": 313, "symmetry": "Eg", "kinetic_energy_and_motion": "O 100%"}, {"frequency_cm-1": 329, "symmetry": "Eg", "kinetic_energy_and_motion": "O 100%"}, {"frequency_cm-1": 344, "symmetry": "A1g", "kinetic_energy_and_motion": "O 93%"}, {"frequency_cm-1": 362, "symmetry": "B2g", "kinetic_energy_and_motion": "O 73%, Nb 26%"}, {"frequency_cm-1": 367, "symmetry": "B1g", "kinetic_energy_and_motion": "O 52%, Nb 47%"}, {"frequency_cm-1": 406, "symmetry": "B2g", "kinetic_energy_and_motion": "O 96%"}, {"frequency_cm-1": 428, "symmetry": "A1g", "kinetic_energy_and_motion": "O 88%"}, {"frequency_cm-1": 482, "symmetry": "A1g", "kinetic_energy_and_motion": "O 86%"}, {"frequency_cm-1": 482, "symmetry": "B1g", "kinetic_energy_and_motion": "O 98%; stretches Nb–O"}, {"frequency_cm-1": 486, "symmetry": "Eg", "kinetic_energy_and_motion": "O 100%; stretches Nb–O"}, {"frequency_cm-1": 502, "symmetry": "B2g", "kinetic_energy_and_motion": "O 68%, Nb 32%"}, {"frequency_cm-1": 503, "symmetry": "Eg", "kinetic_energy_and_motion": "O 100%; stretches Nb–O"}, {"frequency_cm-1": 523, "symmetry": "A1g", "kinetic_energy_and_motion": "O 92%; stretches Nb–O"}, {"frequency_cm-1": 583, "symmetry": "B1g", "kinetic_energy_and_motion": "O 100%; stretches Nb–O"}, {"frequency_cm-1": 605, "symmetry": "B2g", "kinetic_energy_and_motion": "O 96%; stretches Nb–O"}, {"frequency_cm-1": 769, "symmetry": "B1g", "kinetic_energy_and_motion": "O 100%; stretches Nb–O"}, {"frequency_cm-1": 775, "symmetry": "A1g", "kinetic_energy_and_motion": "O 98%; stretches Nb–O"}, {"frequency_cm-1": 807, "symmetry": "B2g", "kinetic_energy_and_motion": "O 99%; stretches Nb–O"}], "optical_modes_by_where_symmetry_allows_them": {"Raman": "10A1g + 10B1g + 10B2g + 10Eg", "infrared": "8A2u + 25Eu", "neither Raman nor infrared": "5A1u + 10A2g + 8B1u + 4B2u"}}, "structure": {"cell": {"a": 12.642, "c": 3.987}, "sites": [["Ba", "2a", 0, 0, 0], ["Ba", "4g", 0.1688, 0.6688, 0], ["Nb", "2c", 0, 0.5, 0.5], ["Nb", "8j", 0.0772, 0.2132, 0.5], ["O", "2d", 0, 0.5, 0], ["O", "4h", 0.2804, 0.7804, 0.5], ["O", "8i", 0.0779, 0.2087, 0], ["O", "8j", 0.0071, 0.6565, 0.5], ["O", "8j", 0.0686, 0.86, 0.5]], "relaxed_in": "r²SCAN", "starting_structure": "a calculated one from the Materials Project"}, "ground_state": {"method": "r²SCAN", "program": "dft", "energy_above_hull_meV_per_atom": 1, "magnetic_order": "none"}, "notes_on_the_results": {"notes": ["In r²SCAN the crystal has no gap, so any laser would be in resonance.", "An imaginary frequency means that in r²SCAN the crystal would distort along that vibration. Moving the atoms along the vibration at 63i cm⁻¹ would lower the space group to P4bm.", "An imaginary mode, A2u at 63i cm⁻¹, isn't Raman-active, and so isn't among the lines.", "Its harmonic spectrum, by frozen waves, has a mode of 61i cm⁻¹ at Γ, so the crystal may distort at 0 K, and all of this is for the undistorted structure.", "The remaining notes are on the crystal's structure and ground state.", "The ground state's Fermi level lies about 0.5 eV above a gap of about 2.3 eV, with 2 electrons between them for every 46 atoms. A functional without exact exchange, or a high symmetry, can spread out a carrier that the real crystal traps."]}, "run_times": {"this_property": ["r²SCAN DFPT Γ-point phonons with their ground state (46 atoms, 144 k-points): 5.6 h on 16 vCPUs (AMD EPYC)."]}}